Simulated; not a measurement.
{"formula": "Hf3O3N2", "space_group": "Cm", "property": "orbital make-up of the electronic states", "method": {"name": "r²SCAN, with Löwdin's projections of the states", "program": "our DFT code", "known_error": "In our tests on 61 crystals, our DFT code and VASP agreed within 0.05 eV on a centre and 1 point on a share nine times in ten, but another choice of orbitals often changes a share by 10 to 60% of itself, and typically moves a centre by 0.1 eV, or by 0.3 for an early metal's d and 0.7 for a metal's p."}, "notes": ["Our DFT code projects the states on free atoms' orbitals, made orthogonal by Löwdin's method, and our own script averages over energy, so counts and shares are approximate.", "A shell's centre is the mean energy of the middle 80% of its filled states, over all its element's atoms, and its marks are the means around their 10% and 90% points. Its count includes its share of the bonds, so a formally empty shell has one too.", "What a shell has below the lowest energy that is counted, as in the 2s bands of N, O and F, is left out, so its count can be short.", "Energies are from the valence-band top, and states are counted down to −12 eV. A shell may have gaps between its marks, so its centre is a mean and needn't be a level. Weight in a distant band can pull a mark far out, and the centre too.", "The shares of the highest filled and the lowest empty state are means over any states that are degenerate with them. Those within 0.3 eV can differ, since a flatter band nearby can outweigh that state.", "The rest of the states lies in shells that aren't named, such as most elements' outer s, or in no orbital, as between the atoms. Most metals' empty p shells aren't projected on, so their neighbours' counts and shares take in part of that weight.", "These states are calculated without spin–orbit coupling, which would split Hf 5d.", "The remaining notes are on the crystal's structure and ground state.", "The gap in r²SCAN is typically 20 to 30% too narrow, by our tests."], "caution": "The crystal's structure or ground state is in some doubt; see the notes after the results.", "values": {"filled_shells": {"Hf 5d": {"electrons_per_atom": 1.8, "centre_eV": -3.46, "lower_mark_eV": -5.2, "upper_mark_eV": -1.1}, "O 2p": {"electrons_per_atom": 4.9, "centre_eV": -3.73, "lower_mark_eV": -5.3, "upper_mark_eV": -1.8}, "N 2p": {"electrons_per_atom": 4.2, "centre_eV": -1.67, "lower_mark_eV": -4.0, "upper_mark_eV": -0.3}}, "shares_within_0.3_eV_of_the_valence_band_top_percent": {"N 2p": 77, "O 2p": 11, "Hf 5d": 7, "the rest": 5}, "shares_within_0.3_eV_of_the_conduction_band_bottom_percent": {"Hf 5d": 91, "O 2p": 3, "N 2p": 3, "the rest": 3}, "shares_of_the_highest_filled_state_percent": {"N 2p": 81, "O 2p": 9, "Hf 5d": 6, "the rest": 5}, "shares_of_the_lowest_empty_state_percent": {"Hf 5d": 95, "O 2p": 3, "N 2p": 1, "the rest": 1}}, "structure": {"cell": {"a": 10.568, "b": 3.988, "c": 10.609, "beta": 90.64}, "sites": [["Hf", "2a", 0, 0, 0], ["Hf", "2a", 0.0063, 0, 0.3844], ["Hf", "2a", 0.055, 0, 0.6908], ["Hf", "2a", 0.6798, 0, 0.1912], ["Hf", "2a", 0.7188, 0, 0.4992], ["Hf", "2a", 0.7263, 0, 0.8844], ["O", "2a", 0.1095, 0, 0.1823], ["O", "2a", 0.5532, 0, 0.0202], ["O", "2a", 0.6149, 0, 0.6883], ["O", "2a", 0.8179, 0, 0.3276], ["O", "2a", 0.9054, 0, 0.8198], ["O", "2a", 0.9073, 0, 0.5551], ["N", "2a", 0.1588, 0, 0.8652], ["N", "2a", 0.1623, 0, 0.5205], ["N", "2a", 0.5637, 0, 0.3606], ["N", "2a", 0.8168, 0, 0.0552]], "relaxed_in": "r²SCAN", "starting_structure": "a calculated one from the Alexandria database"}, "ground_state": {"method": "r²SCAN", "program": "our DFT code", "energy_above_hull_meV_per_atom": 58, "magnetic_order": "none"}, "notes_on_the_results": {"notes": ["The remaining notes are on the crystal's structure and ground state.", "The crystal lies 58 meV per atom above another structure of this formula, one from our own calculations in space group Cmc2_1."]}, "run_times": {"this_property": ["Our DFT code, r²SCAN single point with density of states (16 atoms, 147 k-points, 1,350-point k-mesh for the density of states): 2.0 min on 16 vCPUs (AMD EPYC)."]}}